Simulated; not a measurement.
{"formula": "CaTi2WO8", "space_group": "C2/m", "property": "spin–orbit splittings at the band edges", "method": {"name": "r²SCAN with spin–orbit coupling", "program": "dft", "known_error": "In our tests on 11 semiconductors with no atom heavier than tellurium, r²SCAN's split-off energies were typically 5% under the measured ones (in Carrier and Wei, arXiv:cond-mat/0403409), while its gaps are usually too narrow, and its spin splittings have had only one test against measurement (Sakano et al., arXiv:1205.3005)."}, "notes": ["The bands, and so the gap, were made self-consistent with spin–orbit coupling, with no atom moved.", "The crystal has an inversion, which with time reversal keeps every level twofold, so no band's spins are split.", "Coordinates of k are in the reciprocal axes of the conventional cell.", "The remaining notes are on the crystal's structure and ground state.", "The gap in r²SCAN is typically 20 to 30% too narrow, by our tests."], "structure": {"cell": {"a": 7.043, "b": 6.386, "c": 6.456, "beta": 95.4}, "sites": [["Ca", "2a", 0, 0, 0], ["Ti", "4i", 0.4573, 0, 0.7697], ["W", "2c", 0, 0, 0.5], ["O", "4i", 0.2721, 0, 0.5326], ["O", "4i", 0.3259, 0, 0.9931], ["O", "8j", 0, 0.2099, 0.2873]], "relaxed_in": "r²SCAN", "starting_structure": "a calculated one from the Alexandria database"}, "values": {"r²SCAN_gap_without_the_coupling_eV": 2.38, "r²SCAN_gap_with_the_coupling_eV": 2.36, "valence_top_at": "Γ", "conduction_bottom_at": "zone-boundary point k = (0, 0, 0.5)", "valence_spin_splitting_meV": 0, "valence_spin_splitting_coefficient_α_eV_Å": 0, "conduction_spin_splitting_meV": 0, "conduction_spin_splitting_coefficient_α_eV_Å": 0}, "ground_state": {"method": "r²SCAN", "program": "dft", "energy_above_hull_meV_per_atom": 121, "magnetic_order": "none"}, "notes_on_the_results": {"notes": ["Without the coupling, neither edge is a threefold level that lies clear of the other bands, so no split-off energy is given."]}, "run_times": {"this_property": ["r²SCAN+SOC single point with band energies (12 atoms, 64 k-points, with a search for the band edges over many further k-points): 12 s on 16 vCPUs (AMD EPYC)."]}}